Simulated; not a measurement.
{"formula": "Ce4Co2Sn5", "space_group": "C2/m", "property": "magnetic moments under pressure", "method": {"name": "r²SCAN, from cells of slightly less and more volume with the shape and atoms relaxed, at 0 K", "program": "dft", "known_error": "In our tests of r²SCAN on three strongly magnetic metals, the net moment's fall with pressure was within 12% of the measured one in two of them, but three times too small in YFe₂, and in 29 crystals whose d ln m/d ln V was 1 or more, another meta-GGA found no magnetic order in half, and typically differed by a factor of two in the rest."}, "notes": ["The values leave out spin–orbit coupling.", "The remaining notes are on the crystal's structure and ground state.", "r²SCAN leaves the 4f electron of trivalent Ce at the Fermi level, which can make an insulator a metal. A partly filled 4f shell has several states in r²SCAN, and a calculation can end in one that is up to 0.1 eV per atom above the lowest. r²SCAN puts the magnetic metals Cr, Fe and Co too low in energy beside many of their compounds, so one that has been made can seem unstable, most of all where that element is among its competing phases.", "r²SCAN can give a metal moments that are too large, or that the real one lacks, and can choose the wrong order."], "caution": "Some of these results are doubtful; see the notes after them.", "structure": {"cell": {"a": 14.241, "b": 4.553, "c": 11.079, "beta": 128.37}, "sites": [["Ce", "4i", 0.0666, 0, 0.7221], ["Ce", "4i", 0.3319, 0, 0.7178], ["Co", "4i", 0.231, 0, 0.1474], ["Sn", "2a", 0, 0, 0], ["Sn", "4i", 0.3482, 0, 0.0225], ["Sn", "4i", 0.3754, 0, 0.4499]], "relaxed_in": "r²SCAN", "starting_structure": "a calculated one from the Materials Project"}, "values": {"log_moment_slope_with_log_volume": null, "hydrostatic_bulk_modulus_GPa": null}, "ground_state": {"method": "r²SCAN", "program": "dft", "energy_above_hull_meV_per_atom": 42, "magnetic_order": "antiferromagnetic", "kind_of_order_is_decided_in_this_method": false}, "notes_on_the_results": {"notes": ["Under pressure the energy jumps in a strained cell, as it does where the electrons end in another state, so the numbers that follow may be far off, and don't count as results. With 2% less and more volume (steps of 0.02 in ln V), and the shape and atoms relaxed, in the same magnetic order, the pressure changes by +1.06 and −1.42 GPa, which is a bulk modulus of 61.9 GPa. Each 1% of volume changes a by 0.42%, b by 0.31% and c by 0.34%, and the angles too. The integral of the spin density's size, which is 0.74 μB per atom, changes by −3.05% when squeezed and by +1.56% when stretched. Those make no single slope, as where the spin state changes. The squeezed side alone gives a d ln m/d ln V of 1.53 and the stretched side 0.78, and neither counts as a result.", "Its elastic constants didn't settle whether the structure is mechanically stable, and these results are for it with its symmetry kept.", "The remaining notes are on the crystal's structure and ground state.", "The magnetic order is undecided, since the lowest states are too close to rank with confidence.", "In its magnetic order, a distortion strains the crystal by up to 0.3% and shifts atoms by up to 0.01 Å, which is averaged out in the structure that is given."]}, "run_times": {"this_property": ["r²SCAN relaxation in a fixed cell, with its SCF unconverged, 11 runs (22 atoms, 175 k-points, spin-polarised): 7.6 to 15 min each on 16 vCPUs, summing to 2.0 h.", "r²SCAN relaxation in a fixed cell, 11 runs (22 atoms, 175 k-points, spin-polarised): from 81 min (6 steps) to 4.3 h (5 steps) on 32 vCPUs, summing to 26 h.", "Together these used 867 vCPU-hours."]}}